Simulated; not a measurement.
{"formula": "C13H20ClN3O2", "space_group": "P-1", "property": "relaxed structure and formation energy", "method": {"name": "r²SCAN+rVV10", "program": "dft", "known_error": "On molecular and organic crystals with hydrogen in our tests, none with a Hubbard U, it put 14 formation energies 0.1 eV per atom below their measured enthalpies, and made volumes 5% too small, on average. Its competing phases and elements may have used any of our builds. Put on one zero, their energies agreed within 0.13 meV per atom in nine of ten, but about one magnetic run in fifty ended in another state."}, "notes": ["The hull is built from a list of measured and predicted phases of these elements, in the same method. Most of those were relaxed by a learned potential and then loosely by DFT, which in a few left the potential's cell as it was.", "The formation energy leaves out zero-point energy, which matters with so much hydrogen, and in our tests those of compounds rich in N–H bonds lay 0.06 to 0.19 eV per atom below their measured enthalpies.", "The cohesive energy is relative to free atoms, and not to free molecules.", "An organic compound can lie far above the hull and still keep, since its bonds change only over high barriers.", "The groups are judged by their atoms' distances, and leave out bonds to metals.", "A label such as C1 counts that element's sites, in the structure's order.", "The formation energy is relative to graphite, H₂ molecules, O₂ molecules, N₂ molecules and Cl₂ molecules.", "Our list of phases has no other structure of this formula, so none was compared.", "In a crystal of molecules, the gap in r²SCAN+rVV10 was typically 35 to 45% narrower than by G₀W₀ in our tests."], "caution": "Some of these results are doubtful; see the notes after them.", "values": {"formation_energy_eV_per_atom": -0.262, "energy_above_hull_meV_per_atom": 139, "cohesive_energy_eV_per_atom": 4.58, "band_gap_eV": 3.21, "gap_is_direct": false, "least_direct_gap_eV": 3.24, "density_g_per_cm3": 1.4, "volume_Å3_per_atom": 8.71, "magnetic_order": "none", "covalent_groups_of_non_metals_per_formula_unit": {"C13H20N3O2": 1}, "dimensions_of_bonding": 0, "is_polar": false, "nearest_neighbours_Å": {"H–N": 1.01, "C–H": 1.08, "C–O": 1.23, "C–N": 1.32, "C–C": 1.38, "H–Cl": 2.12}, "neighbours": {"C1, C3, C7 and C12": "1 H at 1.08 to 1.09 Å and 2 C at 1.38 to 1.40 Å (C–C–C 119 to 121°)", "C2": "3 C (2 at 1.40 and 1 at 1.47 Å)", "C4": "3 H at 1.09 Å and 1 C at 1.52 Å", "C5": "1 O at 1.23 Å, 1 N at 1.38 Å and 1 C at 1.47 Å", "C6 and C9": "2 H at 1.09 to 1.10 Å (106 to 107° apart) and 2 C at 1.52 Å (C–C–C 112 to 113°)", "C8": "3 N (1 at 1.32, 1 at 1.33 and 1 at 1.37 Å)", "C10": "2 H at 1.09 and 1.10 Å (107° apart), 1 N at 1.46 Å and 1 C at 1.52 Å (N–C–C 108°)", "C11": "1 O at 1.35 Å and 2 C at 1.40 Å", "C13": "3 H at 1.09 Å and 1 O at 1.43 Å", "H1 and H3": "1 N at 1.03 Å, facing 1 Cl at 2.12 to 2.25 Å (N–H···Cl 157 to 163°)", "H2, H4, H5, H6, H7, H8, H9, H10, H11, H12, H13, H14, H15, H16, H17 and H19": "1 C at 1.08 to 1.10 Å", "H18": "1 N at 1.01 Å, facing 1 O at 1.92 Å (N–H···O 129°)", "H20": "1 N at 1.02 Å, facing 1 Cl at 2.26 Å (N–H···Cl 157°)", "O1": "1 C at 1.23 Å", "O2": "2 C at 1.35 and 1.43 Å (117° apart)", "N1 and N2": "1 H at 1.03 Å and 2 C at 1.33 to 1.46 Å (C–N–C 125 to 126°)", "N3": "2 H at 1.01 and 1.02 Å (119° apart) and 1 C at 1.32 Å", "Cl": "1 H at 2.12 Å"}, "lowest_mixture_of_other_formulas": [{"formula": "NH3·H2O", "space_group": "Pbca", "share_of_atoms": 0.359, "formation_energy_eV_per_atom": -0.675}, {"formula": "C", "share_of_atoms": 0.295}, {"formula": "CH4", "space_group": "I-43m", "share_of_atoms": 0.192, "formation_energy_eV_per_atom": -0.258, "structure_is_from": "the Materials Project"}, {"formula": "NH4Cl", "space_group": "P-43m", "share_of_atoms": 0.154, "formation_energy_eV_per_atom": -0.706, "structure_is_from": "the Materials Project"}], "energy_above_that_mixture_meV_per_atom": 139}, "structure": {"cell": {"a": 7.329, "b": 8.346, "c": 11.434, "alpha": 89.01, "beta": 83.48, "gamma": 77.98}, "sites": [["C", "2i", -0.0226, 0.0061, 0.2088], ["C", "2i", 0.0428, 0.8721, 0.8777], ["C", "2i", 0.175, 0.0177, 0.716], ["C", "2i", 0.1661, 0.7674, 0.4504], ["C", "2i", 0.1291, 0.1504, 0.0496], ["C", "2i", 0.1774, 0.575, 0.6236], ["C", "2i", 0.2225, 0.7784, 0.888], ["C", "2i", 0.2423, 0.3054, 0.882], ["C", "2i", 0.2872, 0.6351, 0.5169], ["C", "2i", 0.2994, 0.4502, 0.6958], ["C", "2i", 0.3531, 0.9205, 0.7253], ["C", "2i", 0.3771, 0.8019, 0.8132], ["C", "2i", 0.3272, 0.1549, 0.3538], ["H", "2i", 0.0292, 0.6902, 0.0615], ["H", "2i", 0.0564, 0.7188, 0.4147], ["H", "2i", 0.0394, 0.4434, 0.7992], ["H", "2i", 0.0644, 0.5216, 0.5957], ["H", "2i", 0.0998, 0.8712, 0.5082], ["H", "2i", 0.1092, 0.6795, 0.6806], ["H", "2i", 0.1607, 0.1109, 0.6487], ["H", "2i", 0.1147, 0.9293, 0.2148], ["H", "2i", 0.2491, 0.8116, 0.3763], ["H", "2i", 0.247, 0.6839, 0.9542], ["H", "2i", 0.2399, 0.1152, 0.4273], ["H", "2i", 0.3499, 0.5327, 0.4569], ["H", "2i", 0.2705, 0.1414, 0.2712], ["H", "2i", 0.3619, 0.338, 0.6447], ["H", "2i", 0.3341, 0.2833, 0.3653], ["H", "2i", 0.4034, 0.6826, 0.5455], ["H", "2i", 0.4148, 0.5005, 0.7227], ["H", "2i", 0.4533, 0.1624, 0.9542], ["H", "2i", 0.5136, 0.7264, 0.8234], ["H", "2i", 0.5228, 0.3002, 0.8488], ["O", "2i", 0.2861, 0.0751, 0.0677], ["O", "2i", 0.4916, 0.9495, 0.6452], ["N", "2i", 0.1038, 0.2625, 0.9592], ["N", "2i", 0.1827, 0.4104, 0.7993], ["N", "2i", 0.4214, 0.2441, 0.889], ["Cl", "2i", 0.2522, 0.5495, 0.1655]], "relaxed_in": "r²SCAN+rVV10", "before_relaxation": {"source": "a measured one from the Crystallography Open Database", "space_group": "P-1", "cell": {"a": 7.416, "b": 8.388, "c": 12.259, "alpha": 89.46, "beta": 85.56, "gamma": 75.25}, "sites": [["C", "2i", 0.0091, 0.0059, 0.197], ["C", "2i", 0.0271, 0.8727, 0.8838], ["C", "2i", 0.1337, 0.0192, 0.7318], ["C", "2i", 0.1364, 0.7436, 0.4755], ["C", "2i", 0.1371, 0.1514, 0.0468], ["C", "2i", 0.1511, 0.5694, 0.6457], ["C", "2i", 0.2112, 0.7815, 0.8919], ["C", "2i", 0.2303, 0.3043, 0.8895], ["C", "2i", 0.2555, 0.607, 0.5412], ["C", "2i", 0.2753, 0.4422, 0.7151], ["C", "2i", 0.3164, 0.924, 0.7391], ["C", "2i", 0.356, 0.8063, 0.8205], ["C", "2i", 0.3675, 0.1445, 0.3383], ["H", "2i", 0.014, 0.704, 0.0553], ["H", "2i", 0.0257, 0.7106, 0.4553], ["H", "2i", 0.043, 0.43, 0.8097], ["H", "2i", 0.0438, 0.5279, 0.6268], ["H", "2i", 0.0972, 0.8449, 0.5199], ["H", "2i", 0.1011, 0.6724, 0.6889], ["H", "2i", 0.1078, 0.1016, 0.6774], ["H", "2i", 0.133, 0.9406, 0.2026], ["H", "2i", 0.2098, 0.7632, 0.4091], ["H", "2i", 0.238, 0.701, 0.9474], ["H", "2i", 0.2897, 0.1094, 0.3973], ["H", "2i", 0.2971, 0.5058, 0.4954], ["H", "2i", 0.3179, 0.1327, 0.2679], ["H", "2i", 0.3299, 0.3399, 0.6718], ["H", "2i", 0.3665, 0.2601, 0.3501], ["H", "2i", 0.3684, 0.6401, 0.56], ["H", "2i", 0.379, 0.4852, 0.7384], ["H", "2i", 0.446, 0.177, 0.9502], ["H", "2i", 0.4808, 0.7436, 0.8271], ["H", "2i", 0.489, 0.294, 0.8643], ["O", "2i", 0.2972, 0.0791, 0.0647], ["O", "2i", 0.4447, 0.9559, 0.6621], ["N", "2i", 0.0997, 0.2609, 0.9614], ["N", "2i", 0.1629, 0.4065, 0.8114], ["N", "2i", 0.4103, 0.2462, 0.8985], ["Cl", "2i", 0.2668, 0.5636, 0.1609]]}}, "measured": ["Measured at 123 K: a = 7.416 Å, b = 8.388 Å, c = 12.259 Å, α = 89.46°, β = 85.56° and γ = 75.25° (Journal of the American Chemical Society, 2010; COD 4102828). The relaxed volume is 7.6% smaller. In the measured cell, the relaxed fractional coordinates put the farthest atom 0.67 Å from its measured place."], "notes_on_the_results": {"notes": ["DFT reaches this structure both by itself and after a learned potential has taken the relaxation's first steps. No distortion of lower symmetry was looked for, except any that an order of spins or orbitals brings, so the crystal may be unstable against one.", "The crystal's relaxation moved far from the starting structure.", "Its volume ends 8% smaller and its cell's c ends 7% shorter than in the measured structure from which it began. The calculation leaves out thermal and zero-point expansion.", "The strongest bonds, judged by their lengths, form separate C₁₃H₂₀O₂N₃ groups and single Cl atoms, and the shortest contact between those is H–H at 2.09 Å. That joins two of one kind of part, and not parts of different kinds. Between atoms other than H it is N–Cl at 3.11 Å.", "No moments survive from a start with parallel spins.", "The band gap is indirect, from the zone-boundary point k = (0.5, 0, 0.5) to the zone-boundary point k = (0, 0.5, −0.5). The least direct gap lies at the zone-boundary point k = (0, 0.5, −0.5). Here k is in the reciprocal axes of the conventional cell."]}, "run_times": {"relaxation_and_ground_state": ["The learned potential PET-MAD, first guess at the structure, which DFT may not use (78 atoms): 49 s on 4 vCPUs (AMD EPYC).", "r²SCAN+rVV10 single point, 2 runs (78 atoms, 12 k-points, spin-polarised): 14 to 18 s each on 16 vCPUs (Intel Xeon).", "r²SCAN+rVV10 relaxation, 5 runs (78 atoms): from 11 s (12 k-points, 2 steps) to 55 s (12 k-points, 17 steps) on 16 vCPUs (Intel Xeon), summing to 2.8 min.", "r²SCAN+rVV10 single point with band energies, 2 runs (78 atoms, 18 k-points): 23 s (bands at 39 k-points) and 28 s (bands at 66 k-points) on 16 vCPUs (Intel Xeon).", "Together these used 70 vCPU-minutes."]}}